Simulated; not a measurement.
{"formula": "C9H12BNO4", "space_group": "P2_1", "property": "spin–orbit splittings at the band edges", "method": {"name": "r²SCAN with spin–orbit coupling", "program": "dft", "known_error": "In our tests on 11 semiconductors with no atom heavier than tellurium, r²SCAN's split-off energies were typically 5% under the measured ones (in Carrier and Wei, arXiv:cond-mat/0403409), while its gaps are usually too narrow, and its spin splittings have had only one test against measurement (Sakano et al., arXiv:1205.3005)."}, "notes": ["The bands, and so the gap, were made self-consistent with spin–orbit coupling, with no atom moved.", "Coordinates of k are in the reciprocal axes of the conventional cell.", "The remaining notes are on the crystal's structure and ground state.", "In a crystal of molecules, the gap in r²SCAN+rVV10 was typically 35 to 45% narrower than by G₀W₀ in our tests."], "structure": {"cell": {"a": 5.253, "b": 7.122, "c": 12.051, "beta": 104.43}, "sites": [["C", "2a", 0.028, 0, 0.1178], ["C", "2a", 0.047, 0.0477, 0.4921], ["C", "2a", 0.0658, 0.9974, 0.0078], ["C", "2a", 0.1042, 0.0904, 0.376], ["C", "2a", 0.1586, 0.9016, 0.3259], ["C", "2a", 0.2044, 0.9102, 0.2081], ["C", "2a", 0.2826, 0.9058, 0.984], ["C", "2a", 0.4227, 0.8218, 0.1859], ["C", "2a", 0.4603, 0.8201, 0.0758], ["H", "2a", -0.0107, 0.8113, 0.3242], ["H", "2a", 0.0651, 0.6604, 0.6791], ["H", "2a", 0.0751, 0.5663, 0.0615], ["H", "2a", 0.1442, 0.5687, 0.8669], ["H", "2a", 0.1653, 0.993, 0.6983], ["H", "2a", 0.2985, 0.3424, 0.43], ["H", "2a", 0.3275, 0.8354, 0.3843], ["H", "2a", 0.3666, 0.2502, 0.9374], ["H", "2a", 0.3654, 0.2565, 0.311], ["H", "2a", 0.3557, 0.253, 0.1109], ["H", "2a", 0.4395, 0.2514, 0.7446], ["H", "2a", 0.5046, 0.1553, 0.4356], ["B", "2a", 0.312, 0.9019, 0.8576], ["O", "2a", 0.1243, 0.9849, 0.7748], ["O", "2a", 0.1904, 0.5189, 0.509], ["O", "2a", 0.2415, 0.0324, 0.5765], ["O", "2a", 0.4827, 0.3119, 0.1731], ["N", "2a", 0.3339, 0.2192, 0.3892]], "relaxed_in": "r²SCAN+rVV10", "starting_structure": "a measured one from the Crystallography Open Database"}, "values": {"r²SCAN_gap_without_the_coupling_eV": 4.03, "r²SCAN_gap_with_the_coupling_eV": 4.03, "valence_top_at": "zone-boundary point k = (0.5, 0, 0)", "conduction_bottom_at": "near k = (0.29, 0, 0.12)", "valence_spin_splitting_meV": 0, "valence_spin_splitting_coefficient_α_eV_Å": "under 0.05", "conduction_spin_splitting_meV": 0}, "ground_state": {"method": "r²SCAN+rVV10", "program": "dft", "energy_above_hull_meV_per_atom": 143, "magnetic_order": "none"}, "notes_on_the_results": {"notes": ["Without the coupling, neither edge is a threefold level that lies clear of the other bands, so no split-off energy is given.", "Spins at the valence edge: the band's two branches lie within 1 meV of each other. Near the zone-boundary point k = (0.5, 0, 0) they have no splitting that is linear in k, or one with a coefficient under 0.05 eV Å.", "Spins at the conduction edge: the band's two branches lie within 1 meV of each other. The edge is a valley away from the k-points at which time reversal makes them meet, so it has no linear coefficient.", "The remaining notes are on the crystal's structure and ground state.", "Its volume ends 6% smaller than in the measured structure from which it began. The calculation leaves out thermal and zero-point expansion."]}, "run_times": {"this_property": ["r²SCAN single point, 2 runs (54 atoms): 9 s (24 k-points) and 14 s (96 k-points) on 16 vCPUs.", "r²SCAN single point with band energies, 3 runs (54 atoms, 24 k-points): from 9 s (bands at 21 k-points) to 26 s (bands at 76 k-points) on 16 vCPUs (AMD EPYC), summing to 45 s.", "r²SCAN+SOC single point with band energies (54 atoms, 24 k-points, with a search for the band edges over many further k-points): 94 s on 16 vCPUs (AMD EPYC).", "Together these used 43 vCPU-minutes."]}}